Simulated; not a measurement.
{"material": "amorphous SiO₂/largely crystalline HfO₂ with an oxide layer of 75% Dy and 25% Sr", "family": "dipole layers between amorphous silica and largely crystalline hafnia", "design": {"dopant": "Dy", "codopant": "Sr", "share": 25}, "added_cations_1e14_per_cm2": {"Dy": 5.44, "Sr": 1.81}, "method": "Learned potentials made this structure. NEP89 quenched the two films, and PET-MAD relaxed them, and then, with every mass set to 25 u, melted the middle of the stack at 5000 K, held it at 3200 K for 4.5 ps, cooled it to 1400 K in 9 ps and then to 100 K, and relaxed it. r²SCAN in our DFT code at 500 eV (PAW, Γ point, dipole correction) then relaxed it for up to 12 steps, towards 0.12 eV/Å. Atoms tagged 0 stayed where the potentials put them, and those tagged 2 moved as one body. The undoped stacks' and crystalline oxides' values were calculated beforehand in our DFT code, with the same PAW files. A threshold shift is the vacuum step of a blank, which is the same stack with a layer of HfO₂, less this stack's. The learned potential is poor for open 4f shells, so it melted Y in place of Dy, and only the DFT relaxation tells the two apart. There Dy is trivalent, with its 4f electrons held in the core, so their levels are left out of the gap.", "check_against_measurements": "This method missed its check: for six elements, differences between mean shifts were 0.32 V off, where 0.25 was allowed and predicting no change gives 0.44. That supports a large change's direction, and not its size. The other quantities are unchecked. Measured with Dy alone, in other stacks: about −0.25 V from a 1 nm cap, of which an unknown share reached the interface (Van Elshocht et al., Journal of Vacuum Science and Technology B 27, 209, 2009). Measured with Sr alone, in other stacks: the most negative of five caps of unknown dose (Kirsch et al., Applied Physics Letters, 2008), whose shifts were 0.25 to 0.6 V in size (Sivasubramani et al., VLSI Symposium 2007).", "limits": "There is no silicon channel, gate metal or fixed charge, and the layer was put at the interface by hand. The potentials have no explicit long-range electrostatics. PET-MAD's energies favour large dipoles more than r²SCAN's do, so it probably exaggerates differences between layers. The slab's free faces can set its gap. The melt's height is fixed by an assumed volume for each oxide, which the added thickness mostly repeats.", "note": "This is one small glass. Its step scatters from glass to glass by 0.6 to 1.2 V, depending on the layer, so only the mean of many is a prediction. A state's shares are as our DFT code divides it among the atoms, and another division would give other shares.", "caution": "Some of these results are doubtful; see the notes after them.", "zero_of_the_shifts": "The blank only adds HfO₂ to HfO₂, which should shift nothing, yet its vacuum step lies 0.26 ± 0.05 V from that of the stack with no layer, for an unknown cause. So the zero of these shifts is unsure by about that much, and those from the blank were mostly more negative than the measured ones.", "threshold_shift_of_all_cells_V": {"mean": -0.654, "standard_error": 0.077, "cells": 128, "mean_from_the_stack_with_no_layer": -0.39}, "r2SCAN": {"vacuum_step_hafnia_less_silica_eV": -0.138, "slab_gap_eV": 3.795, "highest_filled_state_shares": {"O": 0.93, "Si": 0.0, "Hf": 0.02, "Dy": 0.03, "Sr": 0.01}, "lowest_empty_state_shares": {"O": 0.66, "Si": 0.07, "Hf": 0.04, "Dy": 0.13, "Sr": 0.1}, "threshold_shift_V": -1.092, "largest_force_left_eV_per_angstrom": 0.107, "dopants": {"Dy": {"effective_coordination_number": 4.79, "oxygen_bond_angstrom": 2.235, "share_of_its_oxygens_on_Si": 0.2, "share_of_its_oxygens_on_Hf": 0.6}, "Sr": {"effective_coordination_number": 4.24, "oxygen_bond_angstrom": 2.468, "share_of_its_oxygens_on_Si": 0.44, "share_of_its_oxygens_on_Hf": 0.44}}, "Si_O_Si_bridges": 46, "oxygens_on_one_Si": 4, "O_O_bonds": 0}, "structure_from_the_learned_potentials": {"cell_angstrom": [10.5, 10.5, 29.0], "elements": "O Si O O Si Si O O O O O Si O Si O Si O O Si O O O O Si Si O Si O Si O Si O O O Si Si O O Si O O O Si O Si O Si Si Si O O O Si Si O O O Si O O O O O O O Si O O O O O O O O O Hf Hf O O O O O O O O Hf O O O O O O O Hf O O O O O O Hf Hf O O O O Hf O Hf Hf O O O Hf Hf O O O O Hf O O O Hf O Hf O O O Hf Hf Hf O Hf O Hf O Hf Hf Hf Hf O O Hf Dy Dy O Dy O Sr Dy O Dy O O O O O Sr O O Dy O", "tags": "1000001100100110001011011011110010101011100100010011000011100010000010102122111222221221122212122111122111111221111212211121222222222211112211111111111111111111111", "positions_angstrom": [[8.382, 9.41, 9.514], [5.124, 1.172, 6.108], [5.323, 3.706, 8.446], [8.865, 1.651, 5.811], [7.66, 2.62, 6.33], [10.136, 1.412, 6.781], [7.955, 1.122, 12.358], [3.884, 0.416, 10.255], [8.237, 4.099, 6.077], [4.528, 6.225, 8.452], [10.482, 8.421, 12.175], [8.641, 9.618, 7.938], [7.549, 8.554, 5.086], [4.638, 1.539, 11.111], [3.598, 2.683, 11.561], [0.167, 6.698, 8.472], [8.772, 8.165, 7.236], [3.753, 8.69, 8.913], [2.896, 10.004, 9.347], [9.89, 0.076, 7.659], [10.022, 4.162, 10.096], [5.258, 1.008, 12.506], [0.75, 8.021, 7.676], [9.692, 7.236, 11.428], [1.572, 8.828, 11.943], [2.434, 0.303, 7.972], [7.321, 8.606, 10.425], [8.111, 7.561, 11.371], [2.45, 3.501, 10.76], [3.26, 4.511, 9.827], [5.025, 7.752, 8.496], [9.002, 6.321, 5.267], [5.946, 1.952, 10.216], [10.246, 2.674, 7.81], [9.489, 1.613, 12.07], [6.013, 2.256, 8.643], [2.023, 9.486, 13.392], [3.163, 4.462, 7.048], [10.445, 2.705, 9.455], [1.476, 4.228, 11.844], [6.475, 9.609, 11.356], [3.552, 1.296, 5.728], [1.809, 5.321, 6.746], [2.412, 7.451, 12.073], [9.44, 5.14, 6.296], [1.423, 5.681, 8.299], [2.34, 0.419, 6.362], [10.347, 4.369, 11.693], [8.935, 7.883, 5.627], [7.305, 10.165, 7.213], [1.773, 9.563, 10.467], [9.566, 3.224, 12.524], [4.047, 4.688, 8.44], [1.264, 8.144, 6.127], [5.156, 1.198, 7.746], [0.493, 4.634, 6.026], [6.21, 7.817, 9.584], [6.688, 0.19, 12.584], [9.665, 1.63, 10.404], [9.471, 5.82, 7.773], [0.996, 1.225, 5.956], [10.416, 8.448, 5.223], [9.913, 5.837, 12.22], [2.024, 6.709, 5.88], [6.22, 2.295, 5.618], [6.49, 9.203, 6.165], [7.465, 2.416, 7.934], [5.609, 8.139, 7.02], [10.283, 7.115, 9.944], [2.268, 9.375, 5.839], [1.542, 2.542, 9.803], [5.518, 10.246, 5.43], [4.447, 5.068, 23.864], [3.76, 6.998, 14.627], [6.931, 10.316, 22.096], [8.406, 3.317, 23.483], [9.452, 6.813, 19.786], [5.672, 6.843, 18.513], [0.339, 3.463, 18.2], [1.681, 3.314, 22.097], [4.449, 8.566, 23.86], [6.928, 3.318, 22.101], [9.654, 3.325, 21.896], [4.449, 1.566, 23.861], [3.028, 8.515, 19.818], [5.816, 5.068, 22.391], [4.407, 10.319, 21.904], [5.535, 1.588, 20.264], [1.257, 1.776, 16.296], [1.682, 6.813, 22.1], [2.007, 1.562, 23.911], [9.701, 1.569, 23.849], [0.337, 1.587, 20.106], [0.568, 5.064, 22.382], [0.379, 6.778, 18.274], [7.261, 8.568, 23.912], [2.006, 5.061, 23.912], [3.025, 1.598, 19.884], [5.523, 8.566, 20.298], [6.534, 9.835, 13.905], [1.606, 1.539, 18.32], [0.571, 8.563, 22.38], [4.403, 6.819, 21.905], [5.568, 5.029, 20.222], [8.216, 3.406, 17.954], [8.315, 5.062, 19.961], [6.788, 1.532, 18.47], [2.907, 3.444, 18.077], [6.811, 8.623, 18.592], [0.572, 1.563, 22.38], [7.262, 1.566, 23.911], [6.031, 5.128, 16.505], [5.578, 10.308, 18.46], [9.468, 10.326, 19.718], [4.19, 3.299, 19.82], [2.007, 8.565, 23.911], [2.815, 10.344, 18.08], [6.93, 6.816, 22.101], [1.684, 10.314, 22.094], [1.706, 5.085, 18.628], [9.354, 8.983, 15.256], [8.08, 10.281, 18.094], [9.7, 5.069, 23.857], [9.433, 3.334, 19.727], [9.702, 8.565, 23.852], [8.407, 6.815, 23.484], [4.402, 3.322, 21.906], [9.654, 6.818, 21.895], [7.26, 5.066, 23.914], [3.152, 3.313, 23.49], [8.408, 10.315, 23.481], [5.819, 1.566, 22.389], [9.657, 10.317, 21.895], [3.154, 10.313, 23.487], [0.348, 8.582, 20.147], [6.839, 5.017, 18.436], [0.304, 10.296, 18.184], [4.183, 6.815, 19.847], [3.153, 6.813, 23.49], [5.82, 8.567, 22.389], [4.116, 10.326, 19.786], [8.321, 1.599, 19.886], [0.355, 5.074, 20.229], [1.599, 8.65, 18.298], [7.624, 10.301, 15.756], [9.678, 7.191, 16.372], [9.21, 1.359, 15.429], [1.709, 7.066, 14.346], [8.209, 6.785, 18.058], [4.442, 8.6, 12.986], [0.416, 0.012, 14.936], [3.028, 6.623, 17.988], [9.978, 3.162, 16.144], [8.33, 8.558, 19.982], [6.412, 1.52, 16.501], [5.611, 3.28, 18.384], [0.197, 5.528, 15.416], [1.291, 8.328, 16.234], [4.745, 3.089, 16.145], [3.016, 5.078, 20.12], [0.053, 0.788, 12.878], [4.916, 6.946, 16.434], [6.459, 8.47, 16.571]]}, "structure_after_r2SCAN": {"cell_angstrom": [10.5, 10.5, 29.0], "elements": "O Si O O Si Si O O O O O Si O Si O Si O O Si O O O O Si Si O Si O Si O Si O O O Si Si O O Si O O O Si O Si O Si Si Si O O O Si Si O O O Si O O O O O O O Si O O O O O O O O O Hf Hf O O O O O O O O Hf O O O O O O O Hf O O O O O O Hf Hf O O O O Hf O Hf Hf O O O Hf Hf O O O O Hf O O O Hf O Hf O O O Hf Hf Hf O Hf O Hf O Hf Hf Hf Hf O O Hf Dy Dy O Dy O Sr Dy O Dy O O O O O Sr O O Dy O", "tags": "1000001100100110001011011011110010101011100100010011000011100010000010102122111222221221122212122111122111111221111212211121222222222211112211111111111111111111111", "positions_angstrom": [[8.437, 9.398, 9.506], [5.124, 1.172, 6.108], [5.323, 3.706, 8.446], [8.865, 1.651, 5.811], [7.66, 2.62, 6.33], [10.136, 1.412, 6.781], [8.066, 1.078, 12.423], [3.892, 0.367, 10.29], [8.237, 4.099, 6.077], [4.528, 6.225, 8.452], [10.552, 8.393, 12.124], [8.641, 9.618, 7.938], [7.549, 8.554, 5.086], [4.647, 1.517, 11.116], [3.584, 2.649, 11.53], [0.167, 6.698, 8.472], [8.772, 8.165, 7.236], [3.753, 8.69, 8.913], [2.894, 10.002, 9.334], [9.89, 0.076, 7.659], [10.023, 4.151, 10.094], [5.334, 1.06, 12.505], [0.75, 8.021, 7.676], [9.69, 7.238, 11.431], [1.634, 8.766, 11.821], [2.434, 0.303, 7.972], [7.346, 8.63, 10.399], [8.11, 7.622, 11.403], [2.443, 3.49, 10.744], [3.258, 4.501, 9.818], [5.025, 7.752, 8.496], [9.002, 6.321, 5.267], [5.939, 1.947, 10.207], [10.246, 2.674, 7.81], [9.598, 1.557, 12.046], [6.013, 2.256, 8.643], [2.281, 9.433, 13.163], [3.163, 4.462, 7.048], [10.437, 2.698, 9.452], [1.493, 4.253, 11.821], [6.502, 9.735, 11.203], [3.552, 1.296, 5.728], [1.809, 5.321, 6.746], [2.437, 7.356, 11.855], [9.44, 5.14, 6.296], [1.423, 5.681, 8.299], [2.34, 0.419, 6.362], [10.357, 4.36, 11.689], [8.935, 7.883, 5.627], [7.305, 10.165, 7.213], [1.728, 9.534, 10.356], [9.666, 3.165, 12.53], [4.047, 4.688, 8.44], [1.264, 8.144, 6.127], [5.156, 1.198, 7.746], [0.493, 4.634, 6.026], [6.221, 7.824, 9.581], [6.742, 0.194, 12.527], [9.633, 1.623, 10.366], [9.471, 5.82, 7.773], [0.996, 1.225, 5.956], [10.416, 8.448, 5.223], [9.85, 5.811, 12.184], [2.024, 6.709, 5.88], [6.22, 2.295, 5.618], [6.49, 9.203, 6.165], [7.465, 2.416, 7.934], [5.609, 8.139, 7.02], [10.23, 7.096, 9.927], [2.268, 9.375, 5.839], [1.535, 2.535, 9.789], [5.518, 10.246, 5.43], [4.97, 4.978, 23.452], [4.173, 6.809, 14.248], [7.454, 10.227, 21.685], [8.929, 3.227, 23.071], [9.957, 6.707, 19.403], [6.148, 6.739, 18.1], [0.849, 3.371, 17.822], [2.204, 3.224, 21.686], [4.972, 8.476, 23.449], [7.451, 3.228, 21.689], [10.177, 3.236, 21.484], [4.972, 1.477, 23.449], [3.536, 8.419, 19.42], [6.339, 4.978, 21.979], [4.93, 10.229, 21.492], [6.045, 1.493, 19.846], [1.712, 1.708, 15.93], [2.204, 6.724, 21.688], [2.53, 1.472, 23.499], [10.224, 1.479, 23.438], [0.85, 1.483, 19.697], [1.091, 4.974, 21.971], [0.852, 6.682, 17.88], [7.784, 8.478, 23.5], [2.529, 4.972, 23.501], [3.542, 1.515, 19.466], [6.031, 8.466, 19.89], [6.606, 9.704, 13.746], [2.104, 1.448, 17.931], [1.094, 8.473, 21.968], [4.926, 6.729, 21.493], [6.078, 4.942, 19.815], [8.732, 3.336, 17.547], [8.817, 4.957, 19.578], [7.28, 1.434, 18.079], [3.414, 3.362, 17.661], [7.318, 8.512, 18.219], [1.094, 1.473, 21.968], [7.785, 1.476, 23.499], [6.555, 5.048, 16.105], [6.068, 10.196, 18.042], [9.972, 10.239, 19.307], [4.695, 3.214, 19.414], [2.53, 8.475, 23.499], [3.301, 10.242, 17.684], [7.453, 6.727, 21.689], [2.207, 10.225, 21.683], [2.204, 4.997, 18.216], [9.751, 8.892, 14.944], [8.558, 10.183, 17.704], [10.223, 4.979, 23.445], [9.944, 3.245, 19.334], [10.224, 8.476, 23.44], [8.93, 6.725, 23.072], [4.924, 3.232, 21.494], [10.177, 6.728, 21.484], [7.782, 4.977, 23.502], [3.675, 3.223, 23.078], [8.93, 10.226, 23.069], [6.342, 1.476, 21.978], [10.18, 10.228, 21.484], [3.677, 10.223, 23.075], [0.868, 8.501, 19.73], [7.342, 4.926, 18.057], [0.786, 10.203, 17.748], [4.678, 6.723, 19.443], [3.676, 6.723, 23.078], [6.342, 8.478, 21.977], [4.621, 10.232, 19.379], [8.835, 1.515, 19.472], [0.866, 4.987, 19.824], [2.09, 8.545, 17.925], [8.028, 10.194, 15.404], [10.073, 7.1, 16.024], [9.623, 1.262, 15.177], [2.092, 6.888, 14.13], [8.683, 6.683, 17.709], [4.589, 8.479, 12.643], [0.819, -0.076, 14.741], [3.504, 6.553, 17.565], [10.416, 3.094, 15.804], [8.848, 8.466, 19.59], [6.862, 1.436, 16.127], [6.118, 3.198, 17.984], [0.628, 5.405, 15.102], [1.696, 8.214, 15.87], [5.236, 3.023, 15.761], [3.52, 4.989, 19.698], [0.263, 0.718, 12.668], [5.45, 6.849, 16.012], [7.02, 8.318, 16.202]]}, "notes_on_the_results": {"known_limit": "Where our DFT code holds a lanthanide's 4f shell in the core, it uses pslibrary's PAW files with an added f projector. That projector was set by agreement with VASP, so a repeat in VASP isn't wholly independent. "}, "run_times": ["melt and quench of 2 cells with the learned potential PET-MAD, 64 runs (163 atoms): 3,008 to 5,317 s each on 4 vCPUs (AMD EPYC, Intel Xeon).", "r²SCAN relaxation in our DFT code, 128 runs (163 atoms): 132 to 800 s each on 16 vCPUs (AMD EPYC, Intel Xeon).", "HSE06 single point in our DFT code, 4 runs (163 atoms): 485 to 1,202 s each on 16 vCPUs (AMD EPYC, Intel Xeon)."]}